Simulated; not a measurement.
{"formula": "HgIn2S4", "space_group": "Fd-3m", "property": "relaxed structure and ground state", "method": {"name": "HSEsol", "program": "dft", "in_general": "The crystal is relaxed with density functional theory in a plane-wave PAW code, using HSEsol, a hybrid of PBEsol with a quarter of exact exchange at short range, with spin. DFT starts from a learned potential's guess (PET-MAD or PET-OMat) where that lies near the starting structure, and from the starting structure too where the guess goes far. A few collinear magnetic orders are tried wherever a moment survives, and the relaxation keeps the starting symmetry unless such an order lowers it. All this is at 0 K, for perfectly ordered crystals, without zero-point energy, spin–orbit coupling, a Hubbard U or long-range dispersion forces. Here r²SCAN relaxes each crystal first and searches its magnetic orders. HSEsol then relaxes it again on a coarser k-mesh, and its energy is corrected to the usual mesh by the change that r²SCAN shows between the two. In HSE06, where we tested it, that leaves an error of about 2 meV per atom in an insulator, and up to 20 in a metal. Where both functionals give a crystal no moments and a gap of over 0.15 eV, and r²SCAN shows that the coarser mesh displaces its structure, that is corrected in the same way.", "caveats": ["HSEsol keeps HSE06's screening length, which HSE06's authors chose partly by its agreement with 13 solids' measured band gaps, and this crystal may have been among them."]}, "values": {"volume_Å3_per_atom": 22.6, "density_g_per_cm3": 5.86, "formation_energy_eV_per_atom": -0.614, "band_gap_eV": 1.51, "least_direct_gap_eV": 1.81, "magnetic_order": "none"}, "structure": {"origin_choice": 2, "cell": {"a": 10.816}, "sites": [["Hg", "8a", 0.125, 0.125, 0.125], ["In", "16d", 0.5, 0.5, 0.5], ["S", "32e", 0.26, 0.26, 0.26]], "relaxed_in": "HSEsol", "starting_structure": "a measured one from the Crystallography Open Database", "before_relaxation": {"space_group": "Fd-3m", "origin_choice": 2, "cell": {"a": 10.812}, "sites": [["Hg", "8a", 0.125, 0.125, 0.125], ["In", "16d", 0.5, 0.5, 0.5], ["S", "32e", 0.263, 0.263, 0.263]]}}, "measured": ["Measured at an unlisted temperature: a = 10.812 Å (Hahn and Klingler, Zeitschrift für anorganische und allgemeine Chemie, 1950; COD 9012324). The relaxed volume is 0.1% larger. In the measured cell, the relaxed fractional coordinates put every atom within 0.06 Å of its measured place."], "notes_on_the_results": {"notes": ["Relaxed HgIn₂S₄: space group Fd-3m, 14 atoms in the primitive cell, 22.60 Å³ per atom, 5.86 g/cm³", "Neighbours: Hg has 4 S at 2.53 Å [HgS₄ tetrahedron]. In has 6 S at 2.60 Å [InS₆ octahedron, angles 85 to 95°]. S has 1 Hg at 2.53 Å and 3 In at 2.60 Å. The shortest In–In distance is 3.82 Å.", "Formation energy: −0.614 eV per atom, from solid Hg (space group R-3m), tetragonal In (space group I4/mmm) and orthorhombic S₈ (space group Fddd).", "Magnetism: no moments.", "r²SCAN had relaxed the crystal to 23.40 Å³ per atom.", "Band gap (HSEsol): 1.51 eV, indirect, from a point near k = (0.59, 0.59, 0) to Γ. The least direct gap is 1.81 eV, at Γ. On this structure r²SCAN's gap is 1.13 eV, and its least direct gap is 1.41 eV. Here k is in the reciprocal axes of the conventional cell."]}, "run_times": {"this_calculation": ["r²SCAN single point, 5 runs (14 atoms): from 7 s (3×3×3 k-mesh) to 11 s (128 k-points) on 4 vCPUs (Intel Xeon), summing to 47 s.", "r²SCAN relaxation (14 atoms, 4×4×4 k-mesh, 4 steps): 13 s on 4 vCPUs (Intel Xeon).", "HSEsol relaxation (14 atoms, 3×3×3 k-mesh, 5 steps): 85 s on 16 vCPUs (AMD EPYC).", "r²SCAN single point with band energies, 3 runs (14 atoms, 3×3×3 k-mesh): from 10 s (bands at 11 k-points) to 17 s (bands at 21 k-points) on 4 vCPUs (Intel Xeon), summing to 38 s.", "HSEsol single point with band energies (14 atoms, 4×4×4 k-mesh, bands at 1 k-point): 58 s on 16 vCPUs (Intel Xeon).", "Together these used 45 vCPU-minutes."]}}